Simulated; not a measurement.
{"formula": "NbCr2", "space_group": "P6_3/mmc", "property": "magnetic ground state among collinear orders", "method": {"name": "r²SCAN", "program": "dft", "known_error": "On metals of V to Ni other than oxides and halides in our tests, it told rightly whether a magnet has a net moment or is an antiferromagnet in 82 of 96, made strong magnets' net moments 14% too large on average, and gave moments to 13 of 22 that have no magnetic order. Its competing phases and elements may have used any of our builds. Put on one zero, their energies agreed within 0.13 meV per atom in nine of ten, but about one magnetic run in fifty ended in another state."}, "notes": ["The moments are spins alone, and a site's is that within a sphere whose radius is about 0.4 of its atom's shortest bond.", "A label such as Cr1 counts that element's sites, in the structure's order.", "r²SCAN puts the magnetic metals Cr, Fe and Co too low in energy beside many of their compounds, so one that has been made can seem unstable, most of all where that element is among its competing phases.", "Plain r²SCAN's moments in the antiferromagnetic metals that we tested were about right where the measured ones are large, but 1 to 2 μB too high where those are about 2 μB or less. Plain r²SCAN also gives moments, small or large, to many metals that have no magnetic order."], "caution": "Some of these results are doubtful; see the notes after them.", "structure": {"cell": {"a": 4.876, "c": 8.056}, "sites": [["Nb", "4f", "1/3", "2/3", 0.0595], ["Cr", "2a", 0, 0, 0], ["Cr", "6h", 0.8302, 0.6604, 0.25]], "relaxed_in": "r²SCAN", "starting_structure": "a calculated one from the Materials Project"}, "values": {"magnetic_order": "antiferromagnetic", "kind_of_order_is_decided_in_this_method": false, "net_moment_μB_per_formula_unit": 0.0, "site_moments_μB": {"Cr1": [0.79, -0.79]}, "list_of_orders": [{"order": "the ground state's order (spins opposed in all of the Cr1–Cr1 pairs at 4.01 Å)", "energy_meV_per_magnetic_atom": -2.0}, {"order": "no moments", "energy_meV_per_magnetic_atom": 0}]}, "ground_state": {"method": "r²SCAN", "program": "dft", "energy_above_hull_meV_per_atom": 168}, "notes_on_the_results": {"notes": ["By their coarse meshes of k-points, the list's energies can be several meV off.", "Another structure of this formula, a measured one (COD 1524739) in space group Fd-3m, lies 17 meV per atom below the crystal.", "The magnetic order is undecided, since the lowest states are too close to rank with confidence. The values are for one of them. Spins are opposed in all of the Cr1–Cr1 pairs at 4.03 Å and in 2/3 at 4.88 Å. The spins form alternating (102) layers, 2.9 Å apart. DFT often gives a metal weak moments that the real one lacks, so this one's may not be real.", "This is the lowest state found from 17 collinear starts. The list's distances and energies, per magnetic atom, are from rougher runs with fewer k-points, on the structure relaxed from parallel spins. With the two compared states relaxed and with the full k-points, this state lies 2.0 meV per magnetic atom below the state without moments. The atoms that count as magnetic here are 1/4 of the Cr."]}}